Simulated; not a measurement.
{"formula": "V2O4(SO4)", "space_group": "Pnma", "property": "electric field gradients and quadrupole couplings", "method": {"name": "r²SCAN+rVV10", "program": "dft", "known_error": "In our tests on 74 crystals, 83 quadrupole couplings of various elements lay typically 10% from the measured ones, and within 25% four times in five, though small ones can be far off."}, "notes": ["The gradients are for atoms at rest. Vzz is the tensor's principal value of largest size. A coupling is the size of eQVzz/h, for the isotope's tabulated quadrupole moment Q (Stone, IAEA, INDC(NDS)-0833, 2021). A site's number counts its element's sites in the structure's order.", "The remaining notes are on the crystal's structure and ground state.", "The gap in r²SCAN+rVV10 is typically 20 to 30% too narrow, by our tests."], "caution": "Some of these results are doubtful; see the notes after them.", "structure": {"cell": {"a": 5.312, "b": 12.616, "c": 8.698}, "sites": [["V", "8d", 0.3339, 0.0442, 0.1196], ["S", "4c", 0.0459, 0.25, 1.003], ["O", "4c", -0.0824, 0.25, 0.86], ["O", "4c", 0.4079, 0.25, 0.3548], ["O", "8d", -0.0687, 0.5358, 0.7678], ["O", "8d", 0.237, 0.1564, 0.0023], ["O", "8d", 0.3248, 0.5634, 0.0186]], "relaxed_in": "r²SCAN+rVV10", "starting_structure": "a calculated one from the Materials Project"}, "values": {"sites": {"V": {"Vzz_1e21_V_per_m2": 4.25, "asymmetry": 0.11, "Vzz_axis": "at 71° to its shortest bond (to O)", "isotope": "51V", "quadrupole_coupling_size_MHz": 5.35, "highest_NQR_line_MHz": 1.14}, "S": {"Vzz_1e21_V_per_m2": -8.05, "asymmetry": 0.33, "isotope": "33S", "quadrupole_coupling_size_MHz": 13.5, "highest_NQR_line_MHz": 6.87}, "O1": {"Vzz_1e21_V_per_m2": 11.9, "asymmetry": 0.15, "isotope": "17O", "quadrupole_coupling_size_MHz": 7.39, "highest_NQR_line_MHz": 2.21}, "O2": {"Vzz_1e21_V_per_m2": 12.2, "asymmetry": 0.25, "isotope": "17O", "quadrupole_coupling_size_MHz": 7.57, "highest_NQR_line_MHz": 2.25}, "O3": {"Vzz_1e21_V_per_m2": 3.8, "asymmetry": 0.74, "isotope": "17O", "quadrupole_coupling_size_MHz": 2.35, "highest_NQR_line_MHz": 0.65}, "O4": {"Vzz_1e21_V_per_m2": 14.1, "asymmetry": 0.11, "isotope": "17O", "quadrupole_coupling_size_MHz": 8.73, "highest_NQR_line_MHz": 2.61}, "O5": {"Vzz_1e21_V_per_m2": 1.56, "asymmetry": 0.94, "isotope": "17O", "quadrupole_coupling_size_MHz": 0.965, "highest_NQR_line_MHz": 0.258}}}, "ground_state": {"method": "r²SCAN+rVV10", "program": "dft", "energy_above_hull_meV_per_atom": 84, "magnetic_order": "none"}, "notes_on_the_results": {"notes": ["Among the atoms of V, Vzz lies along 4 different directions.", "By Löwdin's projections, V's d orbitals hold 3.20 electrons, and dxy + dx²−y² − (dxz + dyz)/2 − dz² is +0.14, with z along the axis of Vzz. These counts move charge from anions to cations, so they compare only between sites with like neighbours, and to about 0.03 electron. A positive imbalance makes Vzz more positive, but uneven p orbitals, which aren't counted, often outweigh it.", "Where the asymmetry is near 1, Vzz's sign and axis say little.", "The remaining notes are on the crystal's structure and ground state.", "The crystal's relaxation moved far from the starting structure.", "The crystal's strongest bonds, judged by their lengths, formed chains before its relaxation, and now form a three-dimensional network."]}, "run_times": {"this_property": ["r²SCAN+rVV10 single point with electric field gradients (44 atoms, 60 k-points): 27 s on 16 vCPUs (Intel Xeon).", "r²SCAN+rVV10 single point (44 atoms, 60 k-points): 48 s on 16 vCPUs (Intel Xeon).", "Together these used 20 vCPU-minutes."]}}